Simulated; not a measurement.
{"formula": "Sr2Co2Ge2N", "space_group": "C2/m", "property": "magnetic ordering temperature, exchange couplings and magnons", "method": {"name": "r²SCAN linear response, with a classical Monte Carlo", "program": "The DFT code and UppASD 6.0.2"}, "notes": ["The spins are turned slightly, with all the electrons free to relax, and the energy is mapped on E = −Σ J e·e over pairs of unit vectors, so a positive J favours parallel spins.", "The model leaves out anisotropy, which can hold a collinear order against a small gain.", "The Curie–Weiss temperature is much rougher than an ordering temperature, and can have the wrong sign where couplings compete.", "A coupling's neighbours are the number of such pairs that an atom of its first site has, on average.", "The remaining notes are on the crystal's structure and ground state.", "r²SCAN can give a metal moments that are too large, or that the real one lacks, and can choose the wrong order.", "r²SCAN puts the magnetic metals Cr, Fe and Co too low in energy beside many of their compounds, so this crystal's energy above the hull may be too high."], "caution": "Some of these results are doubtful; see the notes after them.", "values": {"neel_temperature_K": null, "mean_field_temperature_K": null, "curie_weiss_temperature_K": 53, "model_keeps_the_order": false, "magnon_bandwidth_meV": null, "mean_spins_with_what_they_induce_μB": {"Co": 1.41}, "chief_couplings": [{"pair": "Co–Co", "distance_Å": 3.08, "neighbours": 1, "spins": "parallel", "J_meV": 19.0}, {"pair": "Co–Co", "distance_Å": 3.08, "neighbours": 1, "spins": "opposed", "J_meV": 9.7}, {"pair": "Co–Co", "distance_Å": 3.54, "neighbours": 1, "spins": "opposed", "J_meV": -47.2}, {"pair": "Co–Co", "distance_Å": 4.02, "neighbours": 2, "spins": "opposed", "J_meV": -6.0}, {"pair": "Co–Co", "distance_Å": 5.36, "neighbours": 1, "spins": "parallel", "J_meV": 19.8}, {"pair": "Co–Co", "distance_Å": 5.36, "neighbours": 1, "spins": "parallel", "J_meV": 9.3}, {"pair": "Co–Co", "distance_Å": 5.99, "neighbours": 2, "spins": "opposed", "J_meV": 8.3}, {"pair": "Co–Co", "distance_Å": 5.99, "neighbours": 2, "spins": "parallel", "J_meV": 3.9}, {"pair": "Co–Co", "distance_Å": 6.46, "neighbours": 1, "spins": "opposed", "J_meV": -7.4}, {"pair": "Co–Co", "distance_Å": 6.46, "neighbours": 1, "spins": "parallel", "J_meV": -1.6}, {"pair": "Co–Co", "distance_Å": 8.25, "neighbours": 2, "spins": "parallel", "J_meV": -1.1}, {"pair": "Co–Co", "distance_Å": 8.25, "neighbours": 4, "spins": "half opposed", "J_meV": 0.6}, {"pair": "Co–Co", "distance_Å": 8.25, "neighbours": 2, "spins": "parallel", "J_meV": 0.1}, {"pair": "Co–Co", "distance_Å": 9.34, "neighbours": 1, "spins": "opposed", "J_meV": -4.5}, {"pair": "Co–Co", "distance_Å": 9.34, "neighbours": 1, "spins": "parallel", "J_meV": -1.6}]}, "structure": {"cell": {"a": 11.904, "b": 4.019, "c": 7.208, "beta": 130.35}, "sites": [["Sr", "4i", 0.4448, 0, 0.1874], ["Co", "4i", 0.1791, 0, 0.2891], ["Ge", "4i", 0.1865, 0, 0.6249], ["N", "2a", 0, 0, 0]], "relaxed_in": "r²SCAN", "starting_structure": "a calculated one from the Alexandria database"}, "ground_state": {"method": "r²SCAN", "program": "dft", "energy_above_hull_meV_per_atom": 18, "magnetic_order": "antiferromagnetic"}, "notes_on_the_results": {"notes": ["The state that began with all its spins parallel has moments of quite other sizes, and lies 11 meV per spin above this order in r²SCAN, which is far less than in the model. So its spins don't follow the model, and none of these values can be relied on.", "In this calculation it is a metal.", "All of one atom's couplings add up to: Co +103 meV. In such a sum each counts as positive where it favours this order. The model fades them out between 12 and 24 Å, and each sum is of the faded ones, though the chief couplings are given whole. Pairs that the crystal's symmetry relates have different couplings in this order, which no Heisenberg model on a rigid lattice would give. One cause may be that the order strains the cell, so that the pairs' lengths differ from those listed by up to 0.09 Å. The couplings are therefore averaged for all but the magnons, and then add up to: Co +90.1 meV. In the model, parallel spins lie 38 meV per spin above this order, with the structure held.", "Cooled in UppASD, the model ends in a spiral or canted state, 3.3 meV per spin below this order. That gain is 6.8% of the cooled state's energy. In that state the Co–Co pairs at 3.08 Å that are opposed in this order have a mean cosine of +0.15, and the Co–Co pairs at 5.99 Å that are parallel in this order have a mean cosine of −0.14.", "In a classical Monte Carlo (UppASD) the cooled state orders at 139 K, against 371 K in mean field. Since that state isn't the collinear order that was calculated, neither of its temperatures is given as a value. Couplings from small turns may not hold so far from the calculated order, so they suggest only that turning some spins would lower it. In one direction its order has next to no stiffness, since its layers or chains are hardly coupled or since couplings cancel, and a lone layer or chain of such spins never quite orders. So the Monte Carlo's figure is only an estimate: the temperature at which the order spreads across the finite sample that was simulated, or across one of its layers. Whether and where the real crystal orders would depend on its anisotropy and on quantum fluctuations, which are left out.", "The response is on a k-mesh of 360 points, with a smearing of 0.1 eV.", "A metal's distant couplings converge slowly. In our test on 142 metals of up to 16 atoms, by the force theorem, a k-mesh 1.5 times as fine, with the couplings faded out by 36 Å, changed the mean-field temperature by a median 1%. It changed those stiffnesses and magnon speeds that we would give as values by a median 3%, and one in ten by over 14%, and it reversed the order's stability against small turns in 9 of the metals.", "The remaining notes are on the crystal's structure and ground state.", "In its magnetic order, a distortion strains the crystal by up to 0.6% and shifts atoms by up to 0.03 Å, which is averaged out in the structure that is given."]}, "run_times": {"this_property": ["r²SCAN single point (14 atoms, 72 k-points, spin-polarised, light settings): 9 s on 16 vCPUs (AMD EPYC).", "r²SCAN single point with exchange couplings (14 atoms, 360 k-points, spin-polarised): 11 min on 16 vCPUs (Intel Xeon).", "UppASD, classical Heisenberg Monte Carlo temperature scan with the model's ground state and spin waves (4 spins and 1,756 couplings per cell, supercells of some thousands of spins): 12 min on 2 vCPUs (AMD EPYC).", "Together these used 3.4 vCPU-hours."]}}